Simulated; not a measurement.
{"material": "amorphous Si₇₉B₂₁ oxynitride with 24% N", "nominal_atomic_percent": {"B": 7.8, "N": 15.08, "O": 47.77, "Si": 29.35}, "how_its_cells_were_made": "The learned potential PET-MAD-S 1.6 cooled 6 melts of about 100 atoms (starting temperature 4000 to 4500 K) at 110 to 120 K/ps, with its pressure corrected to DFT's, to 45% of their starting temperature, and then to 300 K in a few ps. VASP, in r²SCAN+rVV10 without spin, then relaxed each glass's atoms and volume at 0 K. Springs kept the hot anions from pairing. So fast a quench leaves more disorder than a real glass has, and the composition may really crystallise or unmix.", "cell": "Number 5 of 6. One cell's values scatter about the glass's.", "atoms_in_the_cell": {"B": 8, "N": 14, "O": 47, "Si": 28}, "structure": {"method": "A learned potential's quench, last relaxed in r²SCAN+rVV10 by our DFT code.", "cubic_cell_side_angstrom": 10.974, "positions_angstrom": {"B": [[7.66, 6.15, 4.45], [6.88, 10.2, 8.7], [0.84, 4.27, 3.73], [10.5, 10.07, 5.64], [3.54, 8.58, 4.83], [10.34, 7.63, 8.7], [1.86, 10.55, 5.21], [2.78, 5.39, 7.71]], "N": [[10.52, 6.86, 9.96], [6.81, 5.4, 0.7], [2.74, 4.27, 8.51], [5.53, 0.29, 5.82], [10.23, 9.01, 9.07], [3.08, 9.96, 4.86], [10.39, 1.94, 0.83], [1.79, 5.63, 6.57], [9.55, 8.45, 3.53], [7.68, 9.87, 9.84], [7.79, 10.42, 7.6], [9.75, 0.81, 9.27], [7.51, 8.37, 1.36], [5.47, 10.04, 0.41]], "O": [[1.67, 0.91, 5.09], [5.64, 2.99, 4.76], [1.4, 8.52, 0.06], [0.84, 9.77, 5.67], [3.81, 5.04, 4.77], [10.53, 7.08, 7.5], [4.36, 4.15, 1.36], [1.08, 0.08, 10.68], [7.85, 2.83, 1.01], [2.8, 7.47, 4.8], [10.18, 5.19, 5.93], [1.02, 2.5, 7.15], [4.35, 1.5, 1.15], [3.52, 2.77, 3.32], [0.96, 2.43, 9.71], [1.11, 3.35, 4.68], [8.08, 0.12, 1.24], [7.47, 9.67, 4.88], [9.05, 4.61, 10.32], [4.94, 8.68, 4.71], [2.02, 2.78, 1.26], [8.0, 7.1, 5.37], [3.28, 9.76, 9.82], [6.03, 5.47, 8.18], [6.85, 3.51, 9.67], [10.0, 0.3, 5.16], [10.04, 9.03, 0.9], [5.53, 10.29, 8.65], [1.38, 5.52, 3.83], [6.04, 2.74, 7.31], [7.63, 1.3, 5.55], [2.98, 10.24, 1.41], [4.39, 5.63, 10.26], [8.15, 4.19, 7.35], [5.08, 6.82, 1.62], [5.24, 7.89, 9.44], [9.49, 2.9, 5.37], [0.47, 4.57, 0.23], [9.64, 9.11, 6.08], [0.06, 4.67, 8.49], [3.36, 2.7, 5.89], [5.04, 10.84, 3.06], [0.05, 3.9, 2.67], [3.67, 6.47, 7.84], [7.83, 4.83, 4.77], [7.21, 6.48, 3.21], [8.88, 1.61, 3.13]], "Si": [[10.51, 5.19, 10.07], [7.15, 10.67, 6.08], [6.73, 4.0, 8.13], [8.86, 4.28, 5.9], [3.56, 2.8, 1.71], [9.09, 1.52, 4.7], [4.85, 9.43, 9.84], [0.47, 3.26, 1.24], [4.86, 6.38, 8.91], [8.67, 8.52, 4.92], [4.47, 10.89, 1.53], [0.2, 5.68, 7.07], [10.83, 8.42, 10.6], [6.02, 1.94, 5.91], [10.95, 1.23, 10.27], [4.72, 10.34, 4.58], [6.73, 6.85, 1.73], [2.45, 5.93, 5.01], [1.4, 3.35, 8.49], [2.18, 9.94, 0.03], [9.03, 8.63, 2.06], [8.82, 1.6, 1.49], [7.65, 4.09, 10.96], [1.77, 2.36, 5.74], [4.08, 3.46, 4.65], [9.1, 10.34, 8.91], [5.06, 5.43, 0.71], [7.18, 9.9, 0.47]]}}, "density": {"method": "The volume that VASP's r²SCAN+rVV10 gave after the learned potential's quench.", "known_error": "It was 4% from the measured density (root mean square) in 45 oxide glasses and dense films.", "g_per_cm3": 2.29}, "thermal_conductivity": {"method": "Calculated by the harmonic theory of Allen and Feldman, in r²SCAN+rVV10 without spin, by our plane-wave PAW DFT code. That relaxed the cell's atoms again at its volume, to 0.003 eV/Å, and found its force constants by perturbation theory, at 500 eV and Γ. They were interpolated to 4×4×4 wavevectors, with the long-ranged forces of the Born charges. A mode's diffusivity sums its couplings to the others by the heat flux, and we gave that sum's delta function a Gaussian's standard deviation of 1.7 meV, which is four spacings of the lower half of the modes. The modes have Bose–Einstein statistics, and the structure is frozen at every temperature. Anharmonicity, the long free paths of sound waves, any electrons' heat and a film's interfaces are left out.", "known_error": "It usually reads low, and it failed its check on films. For about 55 bulk oxide glasses at room temperature, it gave a median 0.8 of the measured value, and 0.65 to 1.1 for eight in ten. About a quarter of those were measured as diffusivities, which we multiplied by our own heat capacities. For 19 oxide and nitride films the median was 0.8 too, but that range was 0.5 to 1.6, and it predicted the changes between one laboratory's films no better than assuming none. In–Zn and In–Ga–Zn oxides read 0.45 to 0.75, and no oxide of Hf or Zr could be checked. Other temperatures are nearly unchecked, and the cold values can be much lower still, as Si₃N₄'s was at 100 K.", "at_300_k_w_per_m_k": 0.924, "along_x_y_and_z_at_300_k_w_per_m_k": [0.866, 1.02, 0.886], "by_temperature_w_per_m_k": {"100 K": 0.423, "150 K": 0.613, "200 K": 0.749, "250 K": 0.849, "300 K": 0.924, "400 K": 1.03, "500 K": 1.09, "600 K": 1.14}}, "dielectric_response": {"method": "Perturbation theory in r²SCAN+rVV10 by our DFT code, on a shifted 2×2×2 mesh, with the ions' part from the harmonic modes at Γ. One soft mode can dominate that part in a cell.", "known_error": "These weren't themselves checked against measurements. In 356 oxide cells both constants were a median 2% above those of a method in VASP, whose static constant erred by about 25% against measured oxides. That one was 1.6 to 1.8 times too high for five of nine films with much La or Zr, and only 0.4 to 0.6 of the four highest measured constants, those of Nb₂O₅, SrTa₂O₆, LaLuO₃ and a bismuth borate.", "electronic_dielectric_constant": 2.48, "static_dielectric_constant": 4.54, "mean_born_charges_e": {"B": 2.11, "N": -1.96, "O": -1.7, "Si": 3.24}}, "run_times": ["r²SCAN+rVV10 relaxation, perturbation theory with a field and Allen–Feldman sums in our DFT code (97 atoms): 427 s on 16 vCPUs (AMD EPYC)."]}